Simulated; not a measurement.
{"material": "amorphous Ta₀.₇Ca₀.₃O₁.₂₅N₀.₅₃ on monolayer MoS₂", "family": "amorphous insulators on monolayer channels", "design": {"channel": "MoS2", "host": "Ta", "guest": "Ca", "share": 0.3, "nitrogen": 0.3}, "what": "one periodic stack of amorphous Ta₀.₇Ca₀.₃O₁.₂₅N₀.₅₃ and monolayer MoS₂, with two interfaces", "formula": "Ca12Mo12Ta28H8N22O53S24", "method": "A stack is periodic, with one perfect trigonal prismatic sheet of 12 formula units between the two faces of a film of the insulator. The film was melted and quenched alone by the learned potential PET-MAD, with every mass set to 25 u, and four hydrogens on each face, which extra anions balance (two H₂O in an oxide). Restraints kept it within 21 Å, the anions apart, and each hydrogen on an anion near its face. That potential, with D3's dispersion, laid the sheet on the film and set the stack's height. Then r²SCAN+rVV10 relaxed its atoms for up to about eight steps at Γ, and r²SCAN at one other k-point lined up the sheet and the film's middle by the potentials at their atoms. The insulator's edges are medians over 6 cells of the glass alone, which PET-MAD quenched and r²SCAN relaxed. They are from PBE0 with 1/ε∞ of exact exchange, in one snapshot of PET-MAD's zero-point and 300 K vibrations. The sheet is cut from the 2H crystal, as r²SCAN+rVV10 relaxes that. Its edges are the free sheet's in HSE06, each moved as spin–orbit coupling moves r²SCAN's. The code is our DFT code, but for the crystal, the spin–orbit shifts and the glass's ε∞, which are VASP's.", "check_against_measurements": {"summary": "This method failed its check, against 20 barriers for holes by photoemission on MoS₂ and WS₂ of one or more layers. A change of insulator was 1.31 eV off (root mean square), where 0.5 was allowed and predicting no change gives 1.28. The values were 1.0 eV off, and the worst, one each of TiO₂ and ZnO, 2.5 eV. Three changes of channel on silica were 0.95 eV off, against 0.57. Six conduction edges by internal photoemission were from 0.4 eV too low to 1.4 eV too high. These figures are from before hydrogen was tethered to the anions in the melt. The channel's gap, which the barrier for electrons subtracts, is unchecked, as are the density, the permittivity and the bonds.", "properties": {}}, "caveats": ["The barriers rest on the dipoles of the film's faces, which the potential and the assumed amount of hydrogen set, and the standard errors leave that out. The potential feels no long-range field, and nothing keeps a film unpolarised. So a stack's barriers are for the film's middle, between faces whose own can differ by 2 eV. An insulator that is grown on a sheet may meet it quite differently, and its screening of the sheet's gap isn't included.", "A stack has a gap if r²SCAN gives it over 0.3 eV at its one k-point. The others are averaged in, and the mean is unsound if they are the majority.", "By our own rule, a cell is partly crystallised if its cations' strongest Bragg peak is over half a perfect crystal's. Glassy ones have 0.15 to 0.4 of it, and some lie between.", "The hybrid's gaps of these glasses can miss those of real films by about 2 eV either way. Silica's is 9.9 eV against a measured 8.9 (Afanas'ev and Stesmans, 2000).", "The quick quench leaves defects in some films, such as molecules of water, or silicon with under four anions."], "this_stack": {"electron_barrier_ev": 1.76, "hole_barrier_ev": 0.347, "r2scan_gap_at_one_k_point_ev": 1.7}, "mean_of_all_stacks": {"electron_barrier_ev": 1.425, "hole_barrier_ev": 0.685, "percent_with_a_gap": 100.0}, "partly_crystallised": false, "strongest_bragg_peak_of_the_cations": 0.484, "closest_pair_across_without_hydrogen": {"atoms": "S–O", "angstrom": 3.1}, "hydrogens_on_no_anion": 0, "oxygens_with_two_or_more_hydrogens": 2, "quench_ps": 15.0, "structure_from_learned_potential": {"lattice_angstrom": [[11.0, 0.0, 0.0], [-5.5, 9.526, 0.0], [0.0, 0.0, 25.645]], "sites_fractional": [["Mo", 0.1721, 0.6686, 0.045], ["S", 0.8377, 0.3349, 0.9843], ["S", 0.8368, 0.3342, 0.1052], ["Mo", 0.3345, 0.9986, 0.0441], ["S", 0.0053, 0.6702, 0.9856], ["S", 0.0038, 0.669, 0.1053], ["Mo", 0.1708, 0.1679, 0.044], ["S", 0.8376, 0.8352, 0.9835], ["S", 0.8358, 0.8351, 0.1048], ["Mo", 0.3375, 0.5014, 0.0441], ["S", 0.0044, 0.1685, 0.9833], ["S", 0.0038, 0.1675, 0.1047], ["Mo", 0.5037, 0.8346, 0.0441], ["S", 0.1706, 0.5021, 0.9839], ["S", 0.1715, 0.5015, 0.1053], ["Mo", 0.5035, 0.3364, 0.0436], ["S", 0.1691, 0.0007, 0.9834], ["S", 0.1703, 0.0023, 0.1052], ["Mo", 0.6703, 0.6685, 0.0438], ["S", 0.3366, 0.3348, 0.9832], ["S", 0.3373, 0.335, 0.1045], ["Mo", 0.8368, 0.0011, 0.0439], ["S", 0.5036, 0.668, 0.9833], ["S", 0.504, 0.6683, 0.1047], ["Mo", 0.6718, 0.1669, 0.044], ["S", 0.3368, 0.8335, 0.9836], ["S", 0.3382, 0.8353, 0.1054], ["Mo", 0.8363, 0.501, 0.0448], ["S", 0.502, 0.166, 0.9845], ["S", 0.5044, 0.1685, 0.1026], ["Mo", 0.0034, 0.8365, 0.0448], ["S", 0.6713, 0.5024, 0.9832], ["S", 0.6692, 0.502, 0.1047], ["Mo", 0.0043, 0.3347, 0.0446], ["S", 0.6706, 0.0005, 0.9832], ["S", 0.6706, 0.001, 0.1046], ["O", 0.4364, 0.2244, 0.3098], ["Ca", 0.0735, 0.6255, 0.8103], ["Ta", 0.679, 0.4675, 0.6235], ["O", 0.4025, 0.0233, 0.7737], ["O", 0.4459, 0.1204, 0.2188], ["O", 0.541, 0.8111, 0.7801], ["O", 0.188, 0.3552, 0.6621], ["O", 0.678, 0.9109, 0.522], ["N", 0.662, 0.4683, 0.3796], ["O", 0.8528, 0.4549, 0.5961], ["N", 0.7057, 0.6322, 0.5744], ["Ca", 0.0809, 0.2535, 0.8098], ["N", 0.8286, 0.0485, 0.8055], ["Ta", 0.6709, 0.6541, 0.3689], ["N", 0.5853, 0.5391, 0.6672], ["O", 0.0078, 0.1061, 0.601], ["O", 0.5557, 0.4902, 0.4926], ["Ca", 0.377, 0.3528, 0.7066], ["Ta", 0.1712, 0.1081, 0.4535], ["O", 0.6113, 0.7621, 0.3269], ["O", 0.1094, 0.5166, 0.2487], ["O", 0.1249, 0.8719, 0.7413], ["N", 0.1363, 0.7455, 0.3232], ["Ca", 0.7939, 0.0813, 0.5887], ["O", 0.3841, 0.1481, 0.6842], ["Ta", 0.2762, 0.4505, 0.3872], ["O", 0.8805, 0.1623, 0.6836], ["O", 0.5188, 0.3205, 0.767], ["Ta", 0.1108, 0.5596, 0.3196], ["O", 0.4797, 0.189, 0.4179], ["O", 0.1616, 0.9822, 0.5126], ["N", 0.2951, 0.1589, 0.8454], ["Ta", 0.2153, 0.9809, 0.8087], ["O", 0.9089, 0.286, 0.862], ["O", 0.0159, 0.9209, 0.8295], ["O", 0.9311, 0.5194, 0.8791], ["O", 0.3221, 0.2472, 0.4965], ["O", 0.5503, 0.0273, 0.6869], ["N", 0.3856, 0.6335, 0.6622], ["Ta", 0.2546, 0.5697, 0.7234], ["O", 0.9181, 0.4791, 0.3418], ["Ta", 0.0329, 0.8169, 0.3568], ["O", 0.2122, 0.3556, 0.5606], ["O", 0.4065, 0.8297, 0.2597], ["Ta", 0.4575, 0.7952, 0.3222], ["O", 0.2322, 0.7678, 0.4728], ["O", 0.7602, 0.4469, 0.4876], ["O", 0.1211, 0.9881, 0.31], ["O", 0.1436, 0.1828, 0.7382], ["Ca", 0.3059, 0.8949, 0.6859], ["N", 0.1409, 0.9489, 0.413], ["O", 0.7928, 0.7889, 0.7509], ["O", 0.5175, 0.0216, 0.4827], ["Ca", 0.4213, 0.7754, 0.5013], ["Ta", 0.5642, 0.6701, 0.6235], ["O", 0.0879, 0.3817, 0.3628], ["O", 0.3719, 0.5191, 0.7648], ["O", 0.8877, 0.8432, 0.5054], ["Ca", 0.5301, 0.2502, 0.5071], ["O", 0.8642, 0.2572, 0.5252], ["O", 0.4696, 0.4651, 0.8549], ["Ta", 0.5825, 0.077, 0.4162], ["O", 0.5406, 0.3282, 0.5866], ["Ta", 0.0902, 0.8016, 0.4763], ["Ca", 0.0051, 0.9026, 0.5871], ["N", 0.3772, 0.6927, 0.861], ["Ta", 0.9359, 0.4496, 0.5221], ["N", 0.6377, 0.2871, 0.8704], ["Ta", 0.2375, 0.5043, 0.6067], ["O", 0.718, 0.2214, 0.7676], ["Ta", 0.4566, 0.3087, 0.3709], ["O", 0.4618, 0.4991, 0.3573], ["O", 0.9137, 0.6046, 0.7513], ["N", 0.9386, 0.6815, 0.4205], ["O", 0.9889, 0.4681, 0.4508], ["O", 0.6836, 0.8615, 0.6352], ["O", 0.1693, 0.831, 0.6149], ["N", 0.1212, 0.5496, 0.5592], ["O", 0.8426, 0.7479, 0.3317], ["Ca", 0.6929, 0.9478, 0.7157], ["O", 0.7348, 0.0246, 0.4206], ["Ta", 0.3689, 0.444, 0.5123], ["O", 0.9809, 0.9461, 0.6786], ["Ta", 0.0393, 0.1465, 0.6735], ["Ta", 0.4104, 0.8573, 0.8226], ["Ta", 0.4984, 0.6479, 0.8264], ["N", 0.4248, 0.604, 0.5633], ["N", 0.2348, 0.8504, 0.8476], ["Ca", 0.3327, 0.9861, 0.2898], ["N", 0.4766, 0.95, 0.362], ["Ta", 0.7849, 0.9174, 0.4674], ["N", 0.2595, 0.2575, 0.3943], ["Ta", 0.0487, 0.6376, 0.611], ["Ca", 0.934, 0.2483, 0.4281], ["N", 0.3016, 0.6206, 0.3464], ["Ta", 0.9366, 0.7646, 0.7166], ["Ta", 0.5438, 0.178, 0.7173], ["O", 0.9038, 0.6734, 0.6506], ["O", 0.282, 0.7338, 0.7557], ["O", 0.9893, 0.0873, 0.4592], ["O", 0.5664, 0.0069, 0.8582], ["Ta", 0.8321, 0.4759, 0.4059], ["Ta", 0.7438, 0.1549, 0.831], ["O", 0.7434, 0.2648, 0.4078], ["O", 0.6838, 0.3379, 0.6795], ["N", 0.6812, 0.749, 0.8594], ["Ca", 0.8993, 0.3891, 0.7107], ["N", 0.964, 0.6673, 0.5314], ["N", 0.3054, 0.5133, 0.4568], ["Ta", 0.8283, 0.8766, 0.8182], ["O", 0.0873, 0.4417, 0.7646], ["N", 0.1165, 0.5626, 0.6642], ["N", 0.6897, 0.7302, 0.4375], ["Ta", 0.7629, 0.6324, 0.506], ["Ta", 0.4769, 0.3063, 0.8371], ["H", 0.1699, 0.5744, 0.2211], ["H", 0.1459, 0.0787, 0.3245], ["H", 0.4697, 0.1206, 0.1824], ["H", 0.4826, 0.2165, 0.2296], ["H", 0.6125, 0.2424, 0.9067], ["H", 0.956, 0.563, 0.9133], ["H", 0.9269, 0.4247, 0.8801], ["H", 0.7233, 0.3855, 0.8757]]}, "structure_after_r2scan": {"lattice_angstrom": [[11.0, 0.0, 0.0], [-5.5, 9.526, 0.0], [0.0, 0.0, 25.645]], "sites_fractional": [["Mo", 0.1798, 0.666, 0.0443], ["S", 0.8454, 0.333, 0.9837], ["S", 0.8458, 0.3321, 0.1053], ["Mo", 0.3432, 0.997, 0.0444], ["S", 0.0127, 0.6676, 0.9849], ["S", 0.0124, 0.6663, 0.1054], ["Mo", 0.1793, 0.166, 0.0439], ["S", 0.8459, 0.833, 0.9829], ["S", 0.8444, 0.833, 0.105], ["Mo", 0.3457, 0.4996, 0.0436], ["S", 0.0127, 0.1664, 0.9828], ["S", 0.0124, 0.166, 0.1046], ["Mo", 0.5121, 0.8328, 0.0437], ["S", 0.1787, 0.4996, 0.9827], ["S", 0.1796, 0.4991, 0.1049], ["Mo", 0.5121, 0.3336, 0.0438], ["S", 0.178, 0.9986, 0.983], ["S", 0.178, 0.9996, 0.1053], ["Mo", 0.6788, 0.6664, 0.0438], ["S", 0.3456, 0.3325, 0.9826], ["S", 0.3456, 0.3332, 0.1047], ["Mo", 0.8455, 0.9993, 0.0437], ["S", 0.5124, 0.6663, 0.9826], ["S", 0.5119, 0.6662, 0.1046], ["Mo", 0.6799, 0.1655, 0.044], ["S", 0.3447, 0.8322, 0.983], ["S", 0.3459, 0.832, 0.1053], ["Mo", 0.8447, 0.4988, 0.0447], ["S", 0.5098, 0.1632, 0.9843], ["S", 0.513, 0.1661, 0.1038], ["Mo", 0.0118, 0.8339, 0.0446], ["S", 0.6794, 0.5, 0.9829], ["S", 0.678, 0.4997, 0.105], ["Mo", 0.0125, 0.333, 0.044], ["S", 0.6794, 0.9993, 0.9826], ["S", 0.679, 0.9987, 0.1048], ["O", 0.436, 0.2233, 0.3099], ["Ca", 0.0708, 0.6375, 0.8071], ["Ta", 0.6827, 0.4698, 0.624], ["O", 0.3983, 0.0297, 0.7744], ["O", 0.3784, 0.1163, 0.2153], ["O", 0.5387, 0.814, 0.7806], ["O", 0.1843, 0.3486, 0.6601], ["O", 0.6794, 0.9093, 0.5224], ["N", 0.6614, 0.4681, 0.3797], ["O", 0.8542, 0.4556, 0.5971], ["N", 0.7054, 0.6339, 0.5743], ["Ca", 0.0855, 0.2607, 0.8096], ["N", 0.8299, 0.0538, 0.8046], ["Ta", 0.6689, 0.6533, 0.3687], ["N", 0.5918, 0.5439, 0.668], ["O", 0.0032, 0.1015, 0.6012], ["O", 0.5545, 0.4868, 0.4924], ["Ca", 0.3765, 0.3593, 0.7066], ["Ta", 0.1699, 0.1061, 0.4538], ["O", 0.61, 0.7632, 0.3273], ["O", 0.1087, 0.5168, 0.248], ["O", 0.1157, 0.864, 0.7451], ["N", 0.137, 0.7451, 0.3232], ["Ca", 0.7909, 0.0797, 0.5884], ["O", 0.3825, 0.1546, 0.684], ["Ta", 0.2769, 0.4523, 0.3872], ["O", 0.8807, 0.1623, 0.6838], ["O", 0.5176, 0.3252, 0.7671], ["Ta", 0.1095, 0.5587, 0.3194], ["O", 0.4785, 0.1887, 0.4184], ["O", 0.1584, 0.981, 0.5124], ["N", 0.2926, 0.1671, 0.8454], ["Ta", 0.2119, 0.9864, 0.8098], ["O", 0.9102, 0.2904, 0.8625], ["O", 0.0144, 0.927, 0.8331], ["O", 0.9319, 0.5248, 0.8765], ["O", 0.3223, 0.2443, 0.4975], ["O", 0.5438, 0.0287, 0.6877], ["N", 0.3861, 0.6271, 0.6625], ["Ta", 0.2578, 0.5792, 0.7241], ["O", 0.9162, 0.4751, 0.342], ["Ta", 0.0297, 0.8128, 0.3567], ["O", 0.2083, 0.3535, 0.5584], ["O", 0.4127, 0.8382, 0.2589], ["Ta", 0.458, 0.7973, 0.3215], ["O", 0.2309, 0.7687, 0.4731], ["O", 0.7611, 0.447, 0.4874], ["O", 0.1138, 0.9805, 0.3087], ["O", 0.142, 0.1814, 0.7388], ["Ca", 0.2986, 0.904, 0.6866], ["N", 0.1364, 0.9483, 0.4122], ["O", 0.7891, 0.7908, 0.7511], ["O", 0.5172, 0.0199, 0.4833], ["Ca", 0.4194, 0.7703, 0.4991], ["Ta", 0.5651, 0.6705, 0.6241], ["O", 0.0886, 0.3836, 0.3627], ["O", 0.3711, 0.5226, 0.7663], ["O", 0.8875, 0.8393, 0.504], ["Ca", 0.5293, 0.2493, 0.5078], ["O", 0.8592, 0.2554, 0.5262], ["O", 0.4732, 0.4713, 0.8563], ["Ta", 0.5805, 0.076, 0.4169], ["O", 0.5443, 0.3301, 0.5872], ["Ta", 0.0869, 0.7995, 0.4767], ["Ca", 0.9976, 0.8959, 0.5871], ["N", 0.3776, 0.6987, 0.8621], ["Ta", 0.9353, 0.4482, 0.5219], ["N", 0.6366, 0.2888, 0.8699], ["Ta", 0.2373, 0.5002, 0.6059], ["O", 0.7159, 0.221, 0.7674], ["Ta", 0.4564, 0.309, 0.3709], ["O", 0.4611, 0.4983, 0.3568], ["O", 0.903, 0.5996, 0.7502], ["N", 0.9382, 0.6792, 0.4201], ["O", 0.987, 0.4633, 0.4507], ["O", 0.6817, 0.8621, 0.6365], ["O", 0.1653, 0.8308, 0.6152], ["N", 0.1191, 0.5455, 0.5605], ["O", 0.8404, 0.746, 0.3314], ["Ca", 0.6887, 0.9525, 0.7165], ["O", 0.7314, 0.0217, 0.4207], ["Ta", 0.3664, 0.4404, 0.511], ["O", 0.9853, 0.9448, 0.6789], ["Ta", 0.0388, 0.1457, 0.6733], ["Ta", 0.4085, 0.862, 0.824], ["Ta", 0.4982, 0.6532, 0.8271], ["N", 0.4245, 0.5985, 0.5631], ["N", 0.2351, 0.8576, 0.8487], ["Ca", 0.326, 0.9823, 0.2907], ["N", 0.4735, 0.9485, 0.3627], ["Ta", 0.7853, 0.917, 0.4672], ["N", 0.2601, 0.2598, 0.3954], ["Ta", 0.0483, 0.6368, 0.6114], ["Ca", 0.9338, 0.2459, 0.4265], ["N", 0.3015, 0.6206, 0.3451], ["Ta", 0.929, 0.7619, 0.7164], ["Ta", 0.5408, 0.1821, 0.7178], ["O", 0.9008, 0.6712, 0.6502], ["O", 0.2846, 0.7438, 0.756], ["O", 0.988, 0.0865, 0.4596], ["O", 0.568, 0.0117, 0.8584], ["Ta", 0.8309, 0.4735, 0.406], ["Ta", 0.7451, 0.1592, 0.8311], ["O", 0.7425, 0.2629, 0.4077], ["O", 0.6839, 0.3403, 0.6804], ["N", 0.6821, 0.7552, 0.8599], ["Ca", 0.8986, 0.3882, 0.7103], ["N", 0.9638, 0.6652, 0.5314], ["N", 0.3066, 0.5168, 0.4567], ["Ta", 0.8286, 0.8815, 0.818], ["O", 0.0902, 0.4503, 0.764], ["N", 0.1216, 0.5685, 0.6651], ["N", 0.6861, 0.7288, 0.4373], ["Ta", 0.7586, 0.6298, 0.5055], ["Ta", 0.4762, 0.3118, 0.8373], ["H", 0.1798, 0.5789, 0.2238], ["H", 0.1286, 0.0703, 0.3204], ["H", 0.4342, 0.1268, 0.1848], ["H", 0.4249, 0.2043, 0.2344], ["H", 0.609, 0.2369, 0.9047], ["H", 0.9592, 0.5695, 0.9104], ["H", 0.9276, 0.4298, 0.8776], ["H", 0.721, 0.3864, 0.8773]]}, "definitions": "The barrier for holes is the channel's valence edge less the insulator's, and that for electrons is the insulator's conduction edge less the channel's. By our own rule, the glass's valence edge passes over one filled level for every 20 anions, which in oxides usually puts it 0.2 to 0.7 eV under the highest, and with nitrogen can put it further. Its conduction edge passes over up to as many empty levels that are spread over fewer than ten atoms.", "run_times": ["r²SCAN and HSE06 on the channel in our DFT code, 2 runs (3 to 12 atoms): 8 to 30 s each on 16 vCPUs (AMD EPYC, Intel Xeon).", "melt, quench and vibrations of the glass with PET-MAD, 6 runs (103 atoms): 1,207 to 2,504 s each on 4 vCPUs (AMD EPYC, Intel Xeon).", "r²SCAN relaxation of the glass in our DFT code, 6 runs (103 atoms): 112 to 318 s each on 16 vCPUs (AMD EPYC, Intel Xeon).", "levels of the glass in our DFT code, once with HSE06 and twice with dielectric-dependent PBE0, 6 runs (103 atoms): 246 to 1,634 s each on 16 vCPUs (AMD EPYC, Intel Xeon).", "melt and quench of the film with PET-MAD, 16 runs (123 atoms): 855 to 2,671 s each on 4 vCPUs (AMD EPYC, Intel Xeon).", "relaxation of the sheet on the film with PET-MAD and D3, 16 runs (159 atoms): 214 to 642 s each on 4 vCPUs (AMD EPYC, Intel Xeon).", "r²SCAN+rVV10 relaxation of the stack in our DFT code, 16 runs (159 atoms): 57 to 133 s each on 16 vCPUs (AMD EPYC, Intel Xeon)."]}